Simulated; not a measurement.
{"formula": "CaLaPt", "space_group": "F-43m", "property": "vacancy", "of": {"defect": "Pt vacancy", "charge": 0}, "method": {"name": "r²SCAN supercell, relaxed in a fixed cell", "program": "dft", "known_error": "In 25 pure metals the vacancy's energy was 0.3 eV from the measured one on average and up to 1.1 eV off; no alloy or metallic compound was checked, and of magnetic compounds only two oxides, whose O vacancies were 0.3 and 0.9 eV too high."}, "notes": ["It is in a supercell of 48 atoms that repeats every 12.3 Å.", "In the compound the chemical potential of Pt is at most its element's, and wherever it is lower, the vacancy costs less by as much.", "The values leave out spin–orbit coupling."], "caution": "Some of these results are doubtful; see the notes after them.", "structure": {"cell": {"a": 7.081}, "sites": [["Ca", "4a", 0, 0, 0], ["La", "4b", 0.5, 0.5, 0.5], ["Pt", "4c", 0.25, 0.25, 0.25]], "relaxed_in": "r²SCAN", "starting_structure": "a calculated one from the Open Quantum Materials Database"}, "values": {"formation_energy_with_its_atom_put_in_its_element_eV": 3.04, "the_same_with_no_atom_moved_eV": 3.51, "element_as": "fcc Pt (space group Fm-3m)", "change_of_net_moment_muB": 0.0}, "ground_state": {"method": "r²SCAN", "program": "dft", "energy_above_hull_meV_per_atom": 75, "magnetic_order": "none"}, "notes_on_the_results": {"notes": ["The energy with no atom moved is rough, since it adds the gain by relaxing as found on the relaxation's coarser k-points.", "Relaxing moves the nearest atoms: 4 Ca by 0.40 Å inwards; 4 La by 0.52 Å outwards.", "The final run's finer k-points lowered the vacancy's energy by 0.11 eV, which is included. A learned potential (PET-OMat) gave DFT its first guess, and found no other low minimum by pushing the atoms around this vacancy. From the undistorted crystal, DFT reached the same energy.", "The remaining notes are on the crystal's structure and ground state.", "Another structure of this formula, one from Alexandria in space group P4/mmm, lies 67 meV per atom below the crystal."]}, "run_times": {"this_property": ["The learned potential PET-OMat, relaxations of a supercell with a vacancy (47 atoms, 1 defect position): 23 s on 16 vCPUs (AMD EPYC).", "r²SCAN relaxation in a fixed cell, 3 runs (3×3×3 k-mesh): from 28 s (47 atoms, 6 steps) to 38 s (47 atoms, 7 steps) on 16 vCPUs (AMD EPYC), summing to 96 s.", "r²SCAN single point, 6 runs (47 atoms): from 16 s (3×3×3 k-mesh) to 93 s (5×5×5 k-mesh) on 16 vCPUs (AMD EPYC), summing to 6.1 min.", "r²SCAN single point, 2 runs (3 atoms): 10 s (432 k-points) and 18 s (2,000 k-points) on 4 vCPUs (Intel Xeon).", "Together these used 2.2 vCPU-hours.", "Its runs, timed or not, include those on the perfect crystal, but not any shared ones behind its element's energy."]}}